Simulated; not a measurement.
{"formula": "Y6CuAu5", "space_group": "Cmmm", "property": "optical response and colour of a metal", "method": {"name": "r²SCAN", "program": "dft", "known_error": "In our tests on 21 metals, its reflectance near 633 nm missed the measured one by 4 percentage points in the median, but by 19 to 28 in copper, TiN and AuAl₂, and in an earlier test by 38 in VN."}, "notes": ["The spectrum is that of independent particles, without local fields or spin–orbit coupling. The free electrons' damping isn't calculated, but taken as 0.1 eV. The transitions between bands are smeared by 0.1 eV, and their lifetimes, which would smooth peaks and dips, are left out.", "A reflectance is a flat surface's at normal incidence, and the colour is that of its mirror reflection in daylight. They and ε are means over polarisations. The film is free-standing and has that mean ε, and the sunlight is AM1.5G. The sphere is far smaller than the wavelength, and a value for a range is a mean over photon energy. The dip is the lowest clear local minimum from 390 to 750 nm, and its place is only rough.", "r²SCAN puts the filled d bands of Au too high, so any transitions from them begin too low, in a true metal by some tenths of an eV.", "The lowest plasmon is taken as the first energy at which ε₁ rises through zero with an ε₂ under 2, or under 5 if that zero is sharp. The strongest peak of energy loss can lie far higher. Over 8 eV ε₁ often grazes zero, so the plasmon can be many eV wide, and another zero could have counted. Its energy hasn't been tested against measurement."], "values": {"unscreened_plasma_energy_of_free_electrons_eV": 4.74, "least_unscreened_plasma_energy_over_polarisations_eV": 4.61, "polarisation_of_plasmon_and_onset": "none, as they are those of the mean ε", "lowest_plasmon_eV": 12.04, "interband_onset_eV": null, "reflectance_percent": {"450 nm": 31, "550 nm": 36, "633 nm": 50, "650 nm": 55}, "permittivity_at_633_nm": {"ε1": -3.4, "ε2": 5.3}, "dip_in_reflectance": {"wavelength_nm": 430, "reflectance_percent": 30}, "interband_ε2": {"0.5 eV": 63, "0.75 eV": 49, "1 eV": 28, "1.25 eV": 12, "1.5 eV": 6.1, "2 eV": 5.1, "3 eV": 6.8, "5 eV": 7.2}, "plasmonic_quality_−ε1/ε2_at_633_nm": 0.63, "colour_CIELAB": {"L*": 68, "a*": 8, "b*": 8, "C*": 12}, "sunlight_absorbed_by_an_opaque_piece_percent": 38, "daylight_through_a_10_nm_film_percent": 55, "width_of_hyperbolic_range_eV": 0.0, "absorption_of_a_small_sphere_in_water_um2_per_um3": {"400 to 700 nm": 30, "700 to 1350 nm": 6.4}, "mean_interband_ε2_from_800_to_2500_nm": 29}, "structure": {"cell": {"a": 5.038, "b": 15.15, "c": 7.143}, "sites": [["Y", "4k", 0, 0, 0.249], ["Y", "8n", 0, 0.3345, 0.2478], ["Cu", "2b", 0.5, 0, 0], ["Au", "2c", 0.5, 0, 0.5], ["Au", "4i", 0, 0.1605, 0], ["Au", "4j", 0, 0.1698, 0.5]], "relaxed_in": "r²SCAN", "starting_structure": "a calculated one from the Alexandria database"}, "ground_state": {"method": "r²SCAN", "program": "dft", "energy_above_hull_meV_per_atom": 37, "magnetic_order": "none"}, "notes_on_the_results": {"notes": ["The free electrons' plasma energy is 4.74 eV (4.8 along a, 4.8 along b and 4.6 along c). The mean ε₁ first rises through zero at 2.30 eV, but with an ε₂ of 6.4 that is too damped to count as a plasmon. The lowest zero that is sharp, or has little loss, is the plasmon at 12.04 eV.", "Up to 8 eV, the mean ε₂ of the transitions between bands has a local peak of 9.5 at 3.8 eV. It is already over 1 at 0.3 eV, the lowest energy that is looked at, so no onset is given. A clear window, in which it stays under 1 just above the plasmon, is looked for only where the plasmon lies under 5 eV.", "At 633 nm, depending on the polarisation, it reflects 49% along a, 50% along b and 51% along c, a contrast of 2 points.", "Between 0.5 and 5 eV, a small sphere of it in water absorbs with its most prominent peak at 1.96 eV, where its cross-section for each volume is 39 μm² per μm³ and ε is −3.3 + 5.2i for the polarisation that absorbs most. By 5 eV that cross-section has risen further, to 60. The sphere's plasmon needs ε₁ near −3.5 and a small ε₂.", "From 4.90 eV to 5.24 eV, ε₁ is negative for one polarisation and positive for another. But to count as hyperbolic it has to be larger in size than ε₂ in both, and no such range is 0.05 eV wide. Within that stretch it comes nearest at 5.18 eV, where ε is 0.19 + 6.4i along a, −0.18 + 6.5i along b and 0.15 + 6.6i along c."]}, "run_times": {"this_property": ["r²SCAN single point with independent-particle optics (12 atoms, 216 k-points, 108-point k-mesh for the optics, 199 bands, k·p interpolation between the k-points): 2.8 min on 4 vCPUs (AMD EPYC)."]}}